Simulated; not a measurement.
{"formula": "AcAsSe", "space_group": "P4/nmm", "property": "band gap", "method": {"name": "HSE06, without phonons or spin–orbit coupling, but for the values that name the coupling", "program": "dft", "known_error": "In our tests HSE06 closed several narrow gaps, of up to 0.3 eV, and an optical one of 0.75 eV. A zero can also be false where the real crystal has a lower symmetry."}, "notes": ["The calculation keeps the crystal's symmetry, so it could miss a gap that needs orbitals or charges to order, or atoms to pair."], "caution": "The crystal's structure or ground state is in some doubt; see the notes after the results.", "structure": {"origin_choice": 2, "cell": {"a": 4.184, "c": 9.434}, "sites": [["Ac", "2c", 0.25, 0.25, 0.2814], ["As", "2a", 0.75, 0.25, 0], ["Se", "2c", 0.25, 0.25, 0.6252]], "relaxed_in": "r²SCAN+rVV10", "starting_structure": "a guess, made by putting other elements into another crystal's structure, and relaxing or resizing it with learned potentials"}, "values": {"band_gap_eV": 0.0, "band_gap_with_spin_orbit_eV": 0.0}, "ground_state": {"method": "r²SCAN+rVV10", "program": "dft", "energy_above_hull_meV_per_atom": 84, "band_gap_eV": 0.0, "band_gap_with_spin_orbit_eV": 0.0, "magnetic_order": "none"}, "notes_on_the_results": {"notes": ["The valence and conduction bands overlap, by at least 0.26 eV.", "When HSE06 is made self-consistent with spin–orbit coupling, any gap is still under 0.05 eV.", "The remaining notes are on the crystal's structure and ground state.", "The crystal lies 84 meV per atom above another structure of this formula, one built by analogy with a form of CeAsSe, in space group Pnma.", "The ground state's bands, in r²SCAN+rVV10, touch or overlap only slightly, and that functional can close a real gap."]}, "run_times": {"this_property": ["HSE06 single point with band energies (6 atoms, 147 k-points, bands at 13 k-points): 43 s on 16 vCPUs (Intel Xeon).", "HSE06+SOC single point with band energies (6 atoms, 147 k-points, bands at 3 k-points): 82 min on 32 vCPUs (AMD EPYC).", "Together these used 44 vCPU-hours."]}}